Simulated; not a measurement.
{"formula": "Fr8CmO6", "space_group": "P-1", "property": "relaxed structure and formation energy", "method": {"name": "r²SCAN+rVV10", "program": "dft", "known_error": "On compounds of Pa to Cm in our tests, with or without rVV10, it missed over 50 measured formation enthalpies by 0.07 to 0.08 eV per atom and 147 volumes by 2.2% on average."}, "notes": ["DFT took every step of the relaxation. No distortion of lower symmetry was looked for, except any that an order of spins or orbitals brings, so the crystal may be unstable against one.", "The values with spin–orbit coupling rest on a further run, with no atom moved and the spins started along c. All the others leave it out. With Pa to Cm we haven't tested the coupling's effect on the formation energy against measurement, and it can differ much between functionals and between programs.", "The hull is built from a list of measured and predicted phases of these elements, in the same method. Most of those were relaxed by a learned potential and then loosely by DFT, which in a few left the potential's cell as it was.", "The density takes Cm's mass number as 247.", "A label such as Fr1 counts that element's sites, in the structure's order.", "Nearly all the compounds of Cm and Fr from which the hull is built are copies of like elements' compounds, so a missing competing phase is likelier than usual.", "Francium and curium have no stable isotopes, so this crystal is radioactive.", "r²SCAN+rVV10 can choose the wrong magnetic order, or give one to a crystal that really has none."], "caution": "Some of these results are doubtful; see the notes after them.", "structure": {"cell": {"a": 7.268, "b": 7.275, "c": 10.545, "alpha": 90.04, "beta": 109.98, "gamma": 119.44}, "sites": [["Fr", "2i", 0.1264, 0.2282, 0.6925], ["Fr", "2i", 0.2076, 0.439, 0.3117], ["Fr", "2i", 0.3293, 0.6701, 0.0003], ["Fr", "2i", 0.4568, 0.8966, 0.6886], ["Cm", "1a", 0, 0, 0], ["O", "2i", 0.108, 0.7958, 0.1561], ["O", "2i", 0.1513, 0.9408, 0.8439], ["O", "2i", 0.3205, 0.2758, 0.1291]], "relaxed_in": "r²SCAN+rVV10", "before_relaxation": {"source": "a guess, made by putting other elements into another crystal's structure, with its cell estimated from like compounds, by learned potentials and a fit to DFT's volumes", "space_group": "R-3", "cell": {"a": 7.607, "c": 25.916}, "sites": [["Fr", "6c", 0, 0, 0.3352], ["Fr", "18f", 0.0108, 0.3196, 0.2246], ["Cm", "3a", 0, 0, 0], ["O", "18f", 0.0109, 0.2583, 0.0552]]}}, "values": {"formation_energy_eV_per_atom": -1.524, "energy_above_hull_meV_per_atom": 41, "band_gap_eV": 0.57, "gap_is_direct": true, "least_direct_gap_eV": 0.57, "density_g_per_cm3": 7.91, "volume_Å3_per_atom": 29.77, "magnetic_order": "ferromagnetic", "kind_of_order_is_decided_in_this_method": false, "net_moment_μB_per_formula_unit": 6.0, "formation_energy_with_spin_orbit_eV_per_atom": -1.554, "band_gap_with_spin_orbit_eV": 0.51, "dimensions_of_bonding": 2, "is_polar": false, "nearest_neighbours_Å": {"Cm–O": 2.13, "Fr–O": 2.66}, "neighbours": {"Fr1": "3 O (1 at 2.66, 1 at 2.67 and 1 at 3.64 Å, the nearest two 76° apart) [FrO₃, with angles of 76, 103 and 104°; 1 more O at 4.29 Å]", "Fr2 and Fr4": "3 O (2 at 2.67 to 2.80 and 1 at 3.30 to 3.32 Å, the nearest two 69° apart) [FrO₃, with angles of 69, 102 and 104°]", "Fr3": "6 O at 3.05 to 3.20 Å", "Cm": "6 O (2 at 2.13 and 4 at 2.41 Å, the nearest two 180° apart) [CmO₆ octahedron, uneven bonds, angles 86 to 94°]", "O1 and O2": "1 Cm at 2.41 Å and 5 Fr (2 at 2.66 to 2.68 and 3 at 3.05 to 3.32 Å)", "O3": "1 Cm at 2.13 Å and 5 Fr (2 at 2.79 to 2.80, 2 at 3.14 to 3.16 and 1 at 3.64 Å)"}, "shortest_distances_of_other_pairs_Å": {"Fr–Cm": 3.83, "Fr–Fr": 3.85}, "lowest_mixture_of_other_formulas": [{"formula": "Fr4CmO4", "space_group": "C2/m", "share_of_atoms": 0.6, "formation_energy_eV_per_atom": -1.844, "structure_is_by_analogy": true}, {"formula": "Fr2O", "space_group": "R-3m", "share_of_atoms": 0.4, "formation_energy_eV_per_atom": -1.147, "structure_is_by_analogy": true}], "energy_above_that_mixture_meV_per_atom": 41}, "notes_on_the_results": {"notes": ["The crystal's relaxation began in space group R-3 with 15 atoms in the primitive cell, and didn't keep that symmetry.", "The strongest bonds, judged by their lengths, form layers, and the shortest contact between those is Fr–Fr at 4.39 Å.", "The formation energy is relative to bcc Fr (a calculated form, as the solid has never been made), antiferromagnetic distorted double hcp Cm and O₂ molecules.", "No other structure of this formula was found to lie lower.", "The magnetic order is undecided, since the lowest states are too close to rank with confidence. The spins lie 7.3 Å or more apart and hardly couple, so they would be paramagnetic at all but the lowest temperatures.", "The starting structure's symmetry leaves electrons in a partly filled degenerate level, so strains that split it were tried too, and led to this state.", "Spin–orbit coupling, which the search of orders leaves out, splits an f shell's levels by itself, so the real crystal may gain nothing by distorting.", "The band gap is direct, at a point near k = (0.03, 0.03, 0). Both edges of the gap belong to the majority spin. The valence bands are as high at the zone-boundary point k = (0, 0, 0.5), to within 0.01 eV. Here k is in the reciprocal axes of the conventional cell.", "Spin–orbit coupling changes the gap by at most a third, and on average narrows the direct gaps by under a third of the least one, so the bands are taken not to be inverted by it.", "At its size, the gap in r²SCAN+rVV10 is typically 20 to 40% too narrow, by our tests, and can be under half the real one."]}, "run_times": {"relaxation_and_ground_state": ["r²SCAN+rVV10 single point (15 atoms, 25 k-points, spin-polarised): 3.3 min on 4 vCPUs (Intel Xeon).", "r²SCAN+rVV10 single point, 23 runs (spin-polarised): from 26 s (30 atoms, 24 k-points, light settings) to 6.4 min (30 atoms, 64 k-points, light settings) on 16 vCPUs, summing to 43 min.", "r²SCAN+rVV10 relaxation, 4 runs (spin-polarised): from 2.1 min (15 atoms, 81 k-points, 2 steps) to 14 min (15 atoms, 100 k-points, 14 steps) on 16 vCPUs (Intel Xeon), summing to 36 min.", "r²SCAN+rVV10 single point with band energies, 5 runs (15 atoms, spin-polarised): from 2.0 min (100 k-points, bands at 61 k-points) to 3.5 min (100 k-points, bands at 30 k-points) on 16 vCPUs (Intel Xeon), summing to 13 min.", "r²SCAN+rVV10+SOC single point with band energies, 2 runs (15 atoms, 32 k-points): 12 min (bands at 22 k-points) and 66 min (with a search for the band edges over many further k-points) on 16 vCPUs (Intel Xeon).", "Together these used 46 vCPU-hours."]}}